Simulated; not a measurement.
{"formula": "MgCd3S4", "space_group": "P-43m", "property": "point defect", "of": {"defect": "S on Cd's site"}, "method": {"name": "HSE06 supercell at one k-point, with the atoms held where r²SCAN+rVV10 left them after a search in PBEsol, and corrected for its size", "program": "VASP 6.6.1, with our DFT code for the band gap and the permittivities, and pydefect 0.10.1 for the correction", "known_error": "This sort of defect wasn't checked systematically, but donors' levels deeper than 0.1 eV were 0.3 eV from measured ones on average, and anion vacancies' 0.5 eV."}, "notes": ["Charges from +4 to −2 were calculated, in a supercell of 48 atoms whose images lie 10.0 Å apart. There, at one mean-value k-point, away from Γ, VASP relaxed 25 defect structures with PBEsol, and then, with r²SCAN+rVV10, the best at each charge that the defect held. A relaxation stops, often at its first step in the second functional, once it is predicted to gain under 4 meV more in the first or 8 meV in the second, and that gain is counted. One that runs out of steps may have up to 50 meV left. The size correction (after Kumagai and Oba) uses a static permittivity of 8.1.", "VASP then ran HSE06 on six of the defect's structures and on the perfect cell, with the atoms held. Those are the states that were stable in r²SCAN or might become so, and the hybrid hasn't tested any other charge. The valence-band top is the perfect cell's highest level, moved by r²SCAN's step from its k-point to the true top, and the gap of 2.7 eV is HSE06's by our DFT code.", "Only the nearest neighbours are listed, so longer bonds may be left out.", "The remaining notes are on the crystal's structure and ground state.", "The gap in r²SCAN+rVV10 is typically 20 to 30% too narrow, by our tests."], "caution": "Some of these results are doubtful; see the notes after them.", "structure": {"cell": {"a": 5.798}, "sites": [["Mg", "1a", 0, 0, 0], ["Cd", "3c", 0, 0.5, 0.5], ["S", "4e", 0.2435, 0.2435, 0.2435]], "relaxed_in": "r²SCAN+rVV10", "starting_structure": "a calculated one from the Alexandria database"}, "values": {"host_band_gap_eV": 2.7, "stable_charges": [2, 1, 0, -1, -2], "transition_levels": [{"charges": "+2/+1", "above_valence_band_eV": 0.25, "below_conduction_band_eV": 2.44}, {"charges": "+1/0", "above_valence_band_eV": 1.0, "below_conduction_band_eV": 1.7}, {"charges": "0/-1", "above_valence_band_eV": 1.88, "below_conduction_band_eV": 0.82}, {"charges": "-1/-2", "above_valence_band_eV": 2.28, "below_conduction_band_eV": 0.42}]}, "ground_state": {"method": "r²SCAN+rVV10", "program": "our DFT code", "energy_above_hull_meV_per_atom": 17, "magnetic_order": "none"}, "notes_on_the_results": {"notes": ["As the Fermi level rises through the gap, the defect's charge goes from +2 to +1, then 0, then −1, then −2. (+2/+1) lies 0.25 eV above the valence-band top and 2.44 eV below the conduction-band bottom. (+1/0) lies 1.00 eV above the valence-band top and 1.70 eV below the conduction-band bottom. (0/−1) lies 1.88 eV above the valence-band top and 0.82 eV below the conduction-band bottom. (−1/−2) lies 2.28 eV above the valence-band top and 0.42 eV below the conduction-band bottom.", "Counting from the valence-band top, the study from r²SCAN+rVV10's energies, in the same gap, has (+2/+1) at 0.24 eV; (+1/0) at 0.93 eV; (0/−1) at 1.81 eV; (−1/−2) at 2.23 eV.", "At a charge of +2, it has 3 S at 2.14 to 2.33 Å, where Cd had 4 S at 2.53 Å (of which 1 S is now 2.80 Å away). At a charge of +1, with one unpaired electron and 86% of the atoms' spin on three S, it has 2 S at 2.13 Å, where Cd had 4 S at 2.53 Å (of which 2 S are now 2.85 to 2.92 Å away), and lies 0.5 Å off the site. At a charge of 0, it has 3 S at 2.23 to 2.44 Å, where Cd had 4 S at 2.53 Å (of which 1 S is now 3.33 Å away), and lies 0.9 Å off the site. At a charge of −1, with one unpaired electron and 58% of the atoms' spin on one S, it has 1 S at 2.09 Å, where Cd had 4 S at 2.53 Å (of which 3 S are now 2.91 to 3.53 Å away), and lies 1.3 Å off the site. At a charge of −2, it has 1 S at 2.14 Å, 1 Mg at 2.55 Å and 1 Cd at 2.58 Å, where Cd had 4 S at 2.53 Å (of which 3 S are now 3.08 to 3.71 Å away), and lies 1.9 Å off the site, and one S atom has moved 1.2 Å away from the defect's site.", "That near the valence-band top, and at so high a charge, (+2/+1) may not lie in the gap at all, given the error of the correction for the cell's size.", "HSE06 often makes so wide a gap too narrow, by a few tenths of an eV or, in the widest, by over 2 eV, so levels may lie further from one edge or both than is given, and one just inside the true gap may be missed."]}, "run_times": {"this_property": ["Our DFT code, r²SCAN single point, 2 runs (8 atoms): 6 s (54 k-points) and 8 s (256 k-points) on 4 vCPUs (AMD EPYC).", "Our DFT code, r²SCAN single point with band energies, 3 runs (8 atoms): from 7 s (54 k-points, bands at 2 k-points) to 9 s (54 k-points, bands at 19 k-points) on 4 vCPUs (AMD EPYC), summing to 24 s.", "Our DFT code, HSE06 single point (8 atoms, 54 k-points): 14 s on 16 vCPUs (AMD EPYC).", "Our DFT code, r²SCAN DFPT Γ-point phonons, permittivity and Born charges with their ground state (8 atoms, 5×5×5 k-mesh, further k-points of its own for the field's response): 25 s on 16 vCPUs (AMD EPYC).", "pydefect, finite-size charge corrections, 31 runs: 1 to 3 s each on 4 vCPUs (AMD EPYC), summing to 64 s.", "Its runs, timed or not, include those on the perfect crystal, and the semilocal search for the defect's structures."]}}